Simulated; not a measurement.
{"formula": "Rh4Zn2AlSn", "space_group": "P4/mmm", "property": "electric field gradients and quadrupole couplings", "method": {"name": "r²SCAN", "program": "dft", "known_error": "In our tests on 74 crystals, 83 quadrupole couplings of various elements lay typically 10% from the measured ones, and within 25% four times in five, though small ones can be far off."}, "notes": ["The gradients are for atoms at rest. Vzz is the tensor's principal value of largest size. A coupling is the size of eQVzz/h, for the isotope's tabulated quadrupole moment Q (Stone, IAEA, INDC(NDS)-0833, 2021). A site's number counts its element's sites in the structure's order.", "Spin–orbit coupling is left out, which can move the gradients at and beside Sn. In our tests it moved some heavy elements' by next to nothing, and Bi's in Bi₂Se₃ by over half."], "caution": "Some of these results are doubtful; see the notes after them.", "values": {"sites": {"Rh": {"Vzz_1e21_V_per_m2": -0.91, "asymmetry": 0.58}, "Zn1": {"Vzz_1e21_V_per_m2": -1.0, "asymmetry": 0.0, "isotope": "67Zn", "quadrupole_coupling_size_MHz": 2.95, "highest_NQR_line_MHz": 0.884}, "Zn2": {"Vzz_1e21_V_per_m2": 1.01, "asymmetry": 0.0, "isotope": "67Zn", "quadrupole_coupling_size_MHz": 2.99, "highest_NQR_line_MHz": 0.896}, "Al": {"Vzz_1e21_V_per_m2": -0.08, "asymmetry": 0.0, "Vzz_axis": "along c", "isotope": "27Al", "quadrupole_coupling_size_MHz": 0.284, "highest_NQR_line_MHz": 0.085}, "Sn": {"Vzz_1e21_V_per_m2": 0.75, "asymmetry": 0.0}}}, "structure": {"cell": {"a": 4.298, "c": 6.091}, "sites": [["Rh", "4i", 0, 0.5, 0.2583], ["Zn", "1a", 0, 0, 0], ["Zn", "1d", 0.5, 0.5, 0.5], ["Al", "1b", 0, 0, 0.5], ["Sn", "1c", 0.5, 0.5, 0]], "relaxed_in": "r²SCAN", "starting_structure": "a calculated one from the Open Quantum Materials Database"}, "ground_state": {"method": "r²SCAN", "program": "dft", "energy_above_hull_meV_per_atom": 6, "magnetic_order": "none"}, "notes_on_the_results": {"notes": ["By Löwdin's projections, Al's p orbital along the axis of Vzz holds 0.83 electrons, and the two across it 0.80 each on average. These counts move charge from anions to cations, so they compare only between sites with like neighbours, and to about 0.03 electron. In our tests an imbalance of under 0.2 electron followed the gradient poorly.", "At Rh, Zn1, Zn2 and Sn, a coarser mesh of k-points may change the gradient by up to a quarter, or by 0.04 × 10²¹ V/m² where it is small."]}, "run_times": {"this_property": ["r²SCAN single point with electric field gradients (8 atoms, 3,528 k-points): 15 s on 16 vCPUs (AMD EPYC).", "r²SCAN single point with electric field gradients (8 atoms, 1,694 k-points): 25 s on 4 vCPUs (AMD EPYC).", "r²SCAN single point (8 atoms, 768 k-points): 18 s on 4 vCPUs (AMD EPYC).", "Together these used 6.9 vCPU-minutes."]}}